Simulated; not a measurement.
{"formula": "RbK2ZnCl5", "space_group": "I4/mcm", "property": "relaxed structure and formation energy", "method": {"name": "r²SCAN+rVV10", "program": "dft"}, "notes": ["A learned potential took the relaxation's first steps, and DFT finished it. No distortion of lower symmetry was looked for, except any that an order of spins or orbitals brings, so the crystal may be unstable against one.", "The hull is built from a list of measured and predicted phases of these elements, in the same method. Most of those were relaxed by a learned potential and then loosely by DFT, which in a few left the potential's cell as it was.", "A label such as Cl1 counts that element's sites, in the structure's order.", "The formation energy is relative to bcc Rb, bcc K, hcp Zn and Cl₂ molecules.", "Our list of phases has no other structure of this formula, so none was compared.", "The gap of a halide in r²SCAN+rVV10 is typically 25 to 35% too narrow, by our tests."], "values": {"formation_energy_eV_per_atom": -2.058, "energy_above_hull_meV_per_atom": 0, "cohesive_energy_eV_per_atom": 3.27, "band_gap_eV": 4.89, "gap_is_direct": false, "least_direct_gap_eV": 5.03, "density_g_per_cm3": 2.75, "volume_Å3_per_atom": 27.23, "magnetic_order": "none", "dimensions_of_bonding": 3, "is_polar": false, "nearest_neighbours_Å": {"Zn–Cl": 2.25, "K–Cl": 3.08, "Rb–Cl": 3.47}, "neighbours": {"Rb": "10 Cl (2 at 3.47 and 8 at 3.50 Å)", "K": "8 Cl (2 at 3.08, 2 at 3.16 and 4 at 3.31 Å)", "Zn": "4 Cl at 2.25 Å [ZnCl₄ tetrahedron, angles 103 to 113°]", "Cl1": "4 K at 3.16 Å and 2 Rb at 3.47 Å", "Cl2": "1 Zn at 2.25 Å, 3 K (1 at 3.08 and 2 at 3.31 Å) and 2 Rb at 3.50 Å"}, "shortest_distances_of_other_pairs_Å": {"K–K": 3.8, "K–Zn": 3.96}, "lowest_mixture_of_other_formulas": [{"formula": "RbKZnCl4", "space_group": "P2_1/m", "share_of_atoms": 0.778, "formation_energy_eV_per_atom": -1.979, "structure_is_from": "Alexandria"}, {"formula": "KCl", "space_group": "Fm-3m", "share_of_atoms": 0.222, "formation_energy_eV_per_atom": -2.288, "structure_is_from": "the Materials Project"}], "energy_above_that_mixture_meV_per_atom": -10}, "structure": {"cell": {"a": 8.402, "c": 13.883}, "sites": [["Rb", "4a", 0, 0, 0.25], ["K", "8h", 0.16, 0.66, 0], ["Zn", "4b", 0, 0.5, 0.25], ["Cl", "4c", 0, 0, 0], ["Cl", "16l", 0.1481, 0.6481, 0.3513]], "relaxed_in": "r²SCAN+rVV10", "before_relaxation": {"source": "a calculated one from the Alexandria database", "space_group": "I4/mcm", "cell": {"a": 8.731, "c": 14.197}, "sites": [["Rb", "4a", 0, 0, 0.25], ["K", "8h", 0.1663, 0.6663, 0], ["Zn", "4b", 0, 0.5, 0.25], ["Cl", "4c", 0, 0, 0], ["Cl", "16l", 0.144, 0.644, 0.3505]]}}, "notes_on_the_results": {"notes": ["The relaxed crystal is itself among the listed phases, one from Alexandria.", "No moments survive from a start with parallel spins.", "The band gap is indirect, from the zone-boundary point k = (0, 0, 1) to Γ. The least direct gap lies at Γ. Here k is in the reciprocal axes of the conventional cell."], "on_the_method": {"known_error": "On compounds with a large volume per atom in our tests, it missed measured formation enthalpies by 0.06 eV per atom and volumes by 1.7% on average. Its competing phases and elements may have used any of our builds. Put on one zero, their energies agreed within 0.13 meV per atom in nine of ten, but about one magnetic run in fifty ended in another state."}}, "run_times": {"relaxation_and_ground_state": ["The learned potential PET-MAD, first guess at the structure, which DFT may not use (18 atoms): 16 s on 4 vCPUs (Intel Xeon).", "r²SCAN+rVV10 single point, 2 runs (18 atoms): 14 s (16 k-points, spin-polarised) and 23 s (75 k-points) on 4 vCPUs (Intel Xeon).", "r²SCAN+rVV10 relaxation (18 atoms, 16 k-points, 5 steps): 15 s on 4 vCPUs (Intel Xeon).", "r²SCAN+rVV10 single point with band energies (18 atoms, 3×3×3 k-mesh, bands at 37 k-points): 5 s on 16 vCPUs (AMD EPYC).", "r²SCAN+rVV10 single point with band energies, 2 runs (18 atoms, 3×3×3 k-mesh): 9 s (bands at 6 k-points) and 13 s (bands at 12 k-points) on 4 vCPUs (Intel Xeon).", "Together these used 7.3 vCPU-minutes."]}}